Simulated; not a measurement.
{"formula": "Zr3CoCu2", "space_group": "Cmmm", "property": "magnetocrystalline anisotropy and orbital moments", "method": {"name": "r²SCAN with spin–orbit coupling, in the projected form, by second variation, summed by tetrahedra", "program": "dft", "known_error": "On 20 ferromagnetic metals in our tests, given their measured structures and orders, it had the measured easy direction for 16 and the anisotropy constant within a factor of two for 10, but another order can reverse its sign. r²SCAN has no unique form for spins that can tilt. On 60 random magnets with small cells, in the DFT code but with smearing, older PAW data and coarser k-meshes, the spin–orbit part in its multicollinear form, which we trust less, differed from the projected form's by a median of 21%, and had the other sign for 6. In the projected form, second variation came within 10% of self-consistent runs for 56 of the 58 of those that had both."}, "notes": ["The anisotropy is for 0 K, and includes the dipolar energy. We haven't tested the orbital moments against measurements.", "An element's sites are numbered as they come in the structure.", "The remaining notes are on the crystal's structure and ground state.", "r²SCAN puts the magnetic metals Cr, Fe and Co too low in energy beside many of their compounds, so one that has been made can seem unstable, most of all where that element is among its competing phases.", "r²SCAN can give a metal moments that are too large, or that the real one lacks, and can choose the wrong order."], "caution": "Some of these results are doubtful; see the notes after them.", "values": {"anisotropy_constant_MJ_per_m3": 0.0071, "anisotropy_energy_meV_per_magnetic_atom": 0.0045, "easy_axis": "a", "hard_axis": "c", "direction_is_clear_of_the_k_point_error": false, "orbital_moments_μB": {"spins along a": {"Zr1": -0.011, "Zr2": -0.016, "Co": 0.059, "Cu": 0.007}, "spins along b": {"Zr1": -0.018, "Zr2": -0.011, "Co": 0.058, "Cu": 0.007}}}, "structure": {"cell": {"a": 4.612, "b": 13.746, "c": 3.235}, "sites": [["Zr", "2a", 0, 0, 0], ["Zr", "4i", 0, 0.3373, 0], ["Co", "2c", 0.5, 0, 0.5], ["Cu", "4j", 0, 0.1705, 0.5]], "relaxed_in": "r²SCAN", "starting_structure": "a calculated one from the Alexandria database"}, "ground_state": {"method": "r²SCAN", "program": "dft", "energy_above_hull_meV_per_atom": 39, "magnetic_order": "ferrimagnetic"}, "notes_on_the_results": {"notes": ["Spin–orbit coupling is added to the collinear state by second variation. In r²SCAN the spin moments within atomic spheres are Zr1 0.32, Zr2 0.31, Co −1.59, Cu 0.08 μB. The magnetic atoms are taken to be those of Co.", "The easiest direction comes out as a. Spins along b cost 0.0045 meV per magnetic atom more, and along c, the hardest, 0.0399. The barrier between the first two is K = 0.0071 MJ/m³, to within about 0.0166 from the k-points and how they are summed. K is too near its error, so which direction is easier isn't settled.", "In meV per magnetic atom, the energy along b less that along a is made of +0.0019 from spin–orbit coupling in second variation with smearing, −0.0031 from removing the smearing and +0.0057 from the dipolar fields between the atoms (without a sample's shape). Half the change in each element's spin–orbit energy is Zr +0.0084, Co +0.0095, Cu −0.0155. That splits what two elements cause together equally between them, and would add up to the first part if second order were exact. The shares leave out what removing the smearing adds, so they are at best a rough guide to which element causes the anisotropy.", "Orbital moments are means over a site's atoms, projected on orthogonalised (Löwdin) atomic orbitals, in second variation, and positive where parallel to the atom's spin.", "The elements' parts nearly cancel, so second variation may be far off a self-consistent result.", "The dipolar part is summed over the spin density of the run without spin–orbit coupling. It leaves out each atom's field on itself, taking an atom to be all the points that lie nearest to it. With touching spheres as the atoms, it would be +0.0061 meV per magnetic atom, in place of +0.0057.", "In its projected form, r²SCAN sees the spin density only along the direction that is being tested, so a tilt of the spins away from that direction has no exchange field.", "The finest k-mesh has 3,072 points. The directions' energies are summed on it by tetrahedra, which have no smearing but converge more slowly with the k-mesh. The density, the spin and orbital moments and the elements' shares have a Gaussian smearing of 0.1 eV. The PAW data and the cutoff, of 561 eV, are the defaults of the DFT code."]}, "run_times": {"this_property": ["r²SCAN single point (6 atoms, 384 k-points, spin-polarised): 38 s on 4 vCPUs (Intel Xeon).", "NumPy and SciPy, dipolar sum over the spin density: 5 s on 4 vCPUs (Intel Xeon).", "r²SCAN single point with force-theorem magnetic anisotropy, continued from the converged state (6 atoms, 384 k-points, 3,072-point k-mesh for the non-self-consistent bands, spin-polarised): 5.8 min on 4 vCPUs (Intel Xeon).", "Together these used 26 vCPU-minutes."]}}